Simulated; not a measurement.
{"formula": "In2Se3", "space_group": "R-3c", "property": "lattice thermal conductivity", "of": {"temperature_K": 300}, "method": {"name": "the phonons' Boltzmann equation with three-phonon, four-phonon and isotope scattering but none by electrons, and wave-like tunnelling between branches, on forces from r²SCAN+rVV10", "program": "The DFT code, phono3py 4.13 and FourPhonon 1.3, with our own scripts for the force constants", "known_error": "In our test of r²SCAN near 300 K on 44 crystals that are bonded in three dimensions, it lay typically 13% above single crystals' measured values and 50% above polycrystals', and one in ten was off by a factor of 2. None of those was a metal or a magnet, or held hydrogen."}, "notes": ["The conductivity is a mean over directions, for the perfect lattice as it is at 0 K, whether or not that survives to this temperature.", "The force constants were fitted to the forces in 96 randomly displaced supercells, without the long-range forces of Born charges, which need a gap.", "The strongest bonds set the cubic forces' share, which says little of a loosely held atom.", "The carriers' medians are weighted by the heat that each mode carries, and that of the free path needn't be the product of the other two. These medians follow whichever modes still carry the heat, so more scattering can raise them.", "Branches are counted from the lowest at each wavevector.", "The phonons' mesh has 1,089 wavevectors, and a listed mode's share of the heat is that of all its equivalent wavevectors together. The modes nearest Γ also stand for the longer waves that the mesh misses, so their shares, and those of the lowest frequencies, depend on the mesh.", "Tunnelling between branches is in the conductivity, and is left out of the shares of the heat and of the medians.", "The heat capacity and the diffusivity too are the vibrations' alone.", "The supercells' electrons are smeared by 0.2 eV, which weakens any anomaly that comes from the Fermi surface.", "Wavevectors q are in the reciprocal axes of the conventional cell."], "caution": "The crystal's structure or ground state is in some doubt; see the notes after the results.", "values": {"conductivity_W_per_m_K": 2.1, "conductivity_by_axis_W_per_m_K": {"a": 1.9, "b": 1.9, "c": 2.4}, "isotopically_pure_conductivity_W_per_m_K": 2.1, "conductivity_in_100_nm_grains_W_per_m_K": 1.5, "conductivity_by_axis_within_one_100_nm_grain_W_per_m_K": {"a": 1.4, "b": 1.4, "c": 1.6}, "frequency_below_which_heat_is_carried_in_100_nm_grains_cm-1": {"50%": 47, "90%": 125}, "percent_of_heat_by_the_lowest_three_branches_in_100_nm_grains": 51, "lattice_thermal_diffusivity_mm2_per_s": 1.3, "isochoric_heat_capacity_MJ_per_m3_K": 1.57, "heat_carriers": {"median_free_path_nm": 24, "median_speed_km_per_s": 1.8, "median_lifetime_ps": 12, "percent_of_heat_capacity_that_carries_half_the_heat": 0.88}, "frequency_below_which_heat_is_carried_cm-1": {"50%": 36, "90%": 106}, "percent_of_heat_by_frequency_cm-1": {"0 to 20": 14, "20 to 40": 41, "40 to 60": 16, "60 to 80": 11, "80 to 100": 7, "100 to 120": 3, "120 to 140": 3, "over 140": 4}, "percent_of_heat_by_branch": {"1": 13, "2": 24, "3": 28, "4": 4, "5": 1, "6": 3, "7 to 30": 27}, "modes_that_carry_the_most_heat": [{"branch": 3, "at": "q = (0, 0, 1/3)", "equivalent_wavevectors": 2, "frequency_cm-1": 23, "speed_km_per_s": 3.9, "lifetime_ps": 150, "percent_of_heat": 8.1}, {"branch": 3, "at": "q = (1/11, 0, 0)", "equivalent_wavevectors": 6, "frequency_cm-1": 21, "speed_km_per_s": 4.2, "lifetime_ps": 55, "percent_of_heat": 7.4}, {"branch": 2, "at": "q = (1/11, 0, 1/3)", "equivalent_wavevectors": 6, "frequency_cm-1": 16, "speed_km_per_s": 2.0, "lifetime_ps": 97, "percent_of_heat": 3.1}, {"branch": 3, "at": "q = (1/11, 0, 1/3)", "equivalent_wavevectors": 6, "frequency_cm-1": 30, "speed_km_per_s": 3.7, "lifetime_ps": 28, "percent_of_heat": 3.1}, {"branch": 2, "at": "q = (0, 1/11, 1/3)", "equivalent_wavevectors": 6, "frequency_cm-1": 16, "speed_km_per_s": 1.9, "lifetime_ps": 76, "percent_of_heat": 2.3}, {"branch": 2, "at": "q = (1/11, 0, 0)", "equivalent_wavevectors": 6, "frequency_cm-1": 10, "speed_km_per_s": 1.9, "lifetime_ps": 77, "percent_of_heat": 2.2}, {"branch": 3, "at": "q = (0, 1/11, 1/3)", "equivalent_wavevectors": 6, "frequency_cm-1": 30, "speed_km_per_s": 3.7, "lifetime_ps": 18, "percent_of_heat": 2.0}, {"branch": 3, "at": "q = (1/11, 1/11, 1/3)", "equivalent_wavevectors": 12, "frequency_cm-1": 41, "speed_km_per_s": 3.7, "lifetime_ps": 12, "percent_of_heat": 2.0}], "heat_capacity_weighted_anharmonic_linewidth_percent_of_frequency": 3.2, "cubic_forces_at_classical_thermal_displacements_percent_of_harmonic": 20, "four_phonon_percent_of_heat_carrying_phonons_scattering": 8, "tunnelling_percent_of_conductivity": 11}, "measured": ["Measured on In2Se3 (α): thermal conductivity 1.05 W/(m K) (300 K).", "Measured on In2Se3 (β, R-3m): thermal conductivity 4 W/(m K) (in the basal plane, 5 nm thick layer, micro-Raman with FEA).", "Measured on In2Se3 (α1, hexagonal): thermal conductivity 1.05 W/(m K) (300 K, lattice part).", "Measured on In2Se3 (β, R-3m): thermal conductivity 60 W/(m K) (in the basal plane, 35 nm thick layer, micro-Raman with FEA)."], "structure": {"cell": {"a": 6.906, "c": 18.523}, "sites": [["In", "12c", 0, 0, 0.1454], ["Se", "18e", 0.2989, 0, 0.25]], "relaxed_in": "r²SCAN+rVV10", "starting_structure": "a calculated one from the Open Quantum Materials Database"}, "ground_state": {"method": "r²SCAN+rVV10", "program": "dft", "energy_above_hull_meV_per_atom": 23, "magnetic_order": "none"}, "notes_on_the_results": {"notes": ["In r²SCAN+rVV10 the crystal has no gap, or one of under 0.1 eV. Heat that electrons carry, which is most of a good metal's, is left out, and so is their scattering of phonons. In our test, InAs, InSb and black phosphorus, whose calculated gaps are under 0.1 eV, came within 13% of their measured conductivities. Cu, TiC and θ-TaN came within 15% of the lattice's part in published calculations that have that scattering, but W was 4 times as high. Al was about 2 to 3.5 times as high as published even without it. TiN, HfN, TaC and NbC, which were checked for their high values, were 4 to 9 times as high as published lattice parts.", "The conductivity would be 8% higher without four-phonon scattering, and 1% higher in the relaxation-time approximation.", "Our own correction for the longest sound waves, which phono3py's mesh samples poorly, gives 12% of the conductivity.", "The grains' walls are taken to scatter every phonon. The conductivity in grains includes 0.22 W/(m K) of tunnelling, which was calculated again with the walls' scattering added to the modes' widths. The values by axis within one grain include tunnelling.", "Tunnelling isn't calculated again for the mean values without four-phonon scattering and with one isotope of each element, but is held at 0.22 W/(m K).", "By the fitted force constants, the lowest optical mode at Γ is 49 cm⁻¹, moving the atoms mostly along c, with 75% of its kinetic energy on In and 25% on Se; and the lowest mode of the waves that double the cell, at q = (0, 1/2, 1), is 39 cm⁻¹, with 57% of its kinetic energy on In and 43% on Se. Under 40 cm⁻¹ the fit can be off by tens of cm⁻¹, and can hide a weak instability. A mode can be low because its atoms are heavy, so these shares needn't show which atom is held most loosely.", "A separate calculation of its harmonic spectrum, by frozen waves, found no imaginary mode at its own wavevectors.", "The remaining notes are on the crystal's structure and ground state.", "The crystal lies 23 meV per atom above another structure of this formula, one built by analogy with a form of In₂S₃, in space group I4_1/amd.", "Another structure of this formula, a measured one (COD 2106380) in space group P6_1, lies 18 meV per atom below the crystal.", "The ground state's bands, in r²SCAN+rVV10, touch or overlap only slightly, and that functional can close a real gap."]}, "run_times": {"this_property": ["Drawing of randomly displaced supercells: 1 s on 4 vCPUs (AMD EPYC).", "r²SCAN+rVV10 single point, 100 runs: from 9 s (30 atoms, 24 k-points) to 2.1 min (50 atoms, 36 k-points) on 16 vCPUs, summing to 60 min.", "phono3py and FourPhonon, phonon Boltzmann transport with three-phonon scattering and randomly sampled four-phonon processes, after a fit of force constants to given forces (10 atoms, 1,089 three-phonon q-points): 3.6 min on 16 vCPUs (AMD EPYC).", "Together these used 17 vCPU-hours."]}}